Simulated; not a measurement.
{"formula": "MnIn2IO8", "space_group": "Cmmm", "property": "relaxed structure and formation energy", "method": {"name": "r²SCAN", "program": "dft", "known_error": "On oxides and halides in our tests, it missed measured formation enthalpies by 0.07 eV per atom and volumes by 1% on average. Its competing phases and elements may have used any of our builds. Put on one zero, their energies agreed within 0.13 meV per atom in nine of ten, but about one magnetic run in fifty ended in another state."}, "notes": ["A learned potential took the relaxation's first steps, and DFT finished it. No distortion of lower symmetry was looked for, except any that an order of spins or orbitals brings, so the crystal may be unstable against one.", "The values with spin–orbit coupling rest on a further run, with no atom moved and the spins started along c. All the others leave it out.", "The hull is built from a list of measured and predicted phases of these elements, in the same method. Most of those were relaxed by a learned potential and then loosely by DFT, which in a few left the potential's cell as it was.", "In our tests the cohesive energies of 22 transition metals missed by 0.4 eV per atom on average, and a compound carries its elements' errors in proportion.", "A label such as O1 counts that element's sites, in the structure's order.", "Our list of phases has no other structure of this formula, so none was compared.", "Its gap is called direct or indirect in the zone of the magnetic cell, which is twice as large as the crystal's primitive cell and folds its bands.", "r²SCAN can choose the wrong magnetic order, or give one to a crystal that really has none."], "caution": "Some of these results are doubtful; see the notes after them.", "structure": {"cell": {"a": 6.497, "b": 6.893, "c": 6.415}, "sites": [["Mn", "2a", 0, 0, 0], ["In", "4l", 0, 0.5, 0.2435], ["I", "2d", 0, 0, 0.5], ["O", "4g", 0.2859, 0, 0], ["O", "4h", 0.2894, 0, 0.5], ["O", "8n", 0, 0.1802, 0.2784]], "relaxed_in": "r²SCAN", "before_relaxation": {"source": "a calculated one from the Alexandria database", "space_group": "Cmmm", "cell": {"a": 6.592, "b": 7.02, "c": 6.495}, "sites": [["Mn", "2a", 0, 0, 0], ["In", "4l", 0, 0.5, 0.2441], ["I", "2d", 0, 0, 0.5], ["O", "4g", 0.2885, 0, 0], ["O", "4h", 0.2901, 0, 0.5], ["O", "8n", 0, 0.1793, 0.2781]]}}, "values": {"formation_energy_eV_per_atom": -1.294, "energy_above_hull_meV_per_atom": 80, "cohesive_energy_eV_per_atom": 3.96, "band_gap_eV": 0.9, "gap_is_direct": false, "least_direct_gap_eV": 1.02, "density_g_per_cm3": 6.24, "volume_Å3_per_atom": 11.97, "magnetic_order": "antiferromagnetic", "kind_of_order_is_decided_in_this_method": true, "net_moment_μB_per_formula_unit": 0.0, "formation_energy_with_spin_orbit_eV_per_atom": -1.285, "band_gap_with_spin_orbit_eV": 0.9, "dimensions_of_bonding": 3, "is_polar": false, "nearest_neighbours_Å": {"Mn–O": 1.86, "I–O": 1.88, "In–O": 2.09}, "neighbours": {"Mn": "6 O (2 at 1.86 and 4 at 2.18 Å, the nearest two 180° apart) [MnO₆ octahedron, uneven bonds, angles 70 to 110°]", "In": "6 O (2 at 2.09, 2 at 2.14 and 2 at 2.22 Å) [InO₆ octahedron, angles 79 to 99°]", "I": "6 O (2 at 1.88 and 4 at 1.89 Å) [IO₆ octahedron, angles 82 to 98°]", "O1": "1 Mn at 1.86 Å and 2 In at 2.09 Å", "O2": "1 I at 1.88 Å and 2 In at 2.14 Å", "O3": "1 I at 1.89 Å, 1 Mn at 2.18 Å and 1 In at 2.22 Å"}, "shortest_distances_of_other_pairs_Å": {"In–In": 3.12, "Mn–In": 3.6}, "lowest_mixture_of_other_formulas": [{"formula": "InIO4", "space_group": "P2_1/c", "share_of_atoms": 0.5, "formation_energy_eV_per_atom": -0.958, "structure_is_by_analogy": true}, {"formula": "Mn2In2O7", "space_group": "Fd-3m", "share_of_atoms": 0.458, "formation_energy_eV_per_atom": -1.951, "structure_is_from": "the Materials Project"}, {"formula": "O2", "space_group": "C2/m", "share_of_atoms": 0.042, "formation_energy_eV_per_atom": -0.028, "structure_is_from": "the Materials Project"}], "energy_above_that_mixture_meV_per_atom": 80}, "notes_on_the_results": {"notes": ["Through its 6 O, Mn shares edges with 2 I, and corners with 8 In. Through its 6 O, In shares edges with 2 In, and corners with 4 Mn and 4 I. Through its 6 O, I shares edges with 2 Mn, and corners with 8 In.", "The formation energy is relative to antiferromagnetic δ-Mn (lower in r²SCAN than its usual form), tetragonal In, solid I₂ and O₂ molecules.", "Without a U, the gap in r²SCAN of a compound with moments on an open d shell can be several times too narrow."]}, "run_times": {"relaxation_and_ground_state": ["The learned potential PET-OMat, first guess at the structure, which DFT may not use (12 atoms): 12 s on 4 vCPUs (AMD EPYC).", "r²SCAN single point, 8 runs (spin-polarised): from 15 s (24 atoms, 48 k-points, light settings) to 26 s (12 atoms, 256 k-points) on 4 vCPUs (Intel Xeon), summing to 2.5 min.", "r²SCAN single point, 3 runs (24 atoms, spin-polarised): from 8 s (48 k-points, light settings) to 14 s (128 k-points) on 16 vCPUs (Intel Xeon), summing to 30 s.", "r²SCAN relaxation (12 atoms, 144 k-points, spin-polarised, 6 steps): 13 s on 16 vCPUs (Intel Xeon).", "r²SCAN single point with band energies, 3 runs (24 atoms, spin-polarised): from 16 s (40 k-points, bands at 12 k-points) to 81 s (128 k-points, bands at 131 k-points) on 16 vCPUs (Intel Xeon), summing to 1.9 min.", "r²SCAN+SOC single point with band energies (24 atoms, 40 k-points, bands at 12 k-points): 29 s on 16 vCPUs (AMD EPYC).", "Together these used 61 vCPU-minutes."]}}